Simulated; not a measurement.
{"formula": "LiAl(PO4)(OH)", "space_group": "P-1", "property": "elastic stiffness", "method": {"name": "r²SCAN, from the stresses under strains of about 1% with the atoms relaxed, at 0 K", "program": "dft", "known_error": "In our tests of r²SCAN on semiconductors and insulators without moments, the bulk modulus was typically 6% from the measured one (167 crystals), and the shear modulus 4%, mostly too high (57)."}, "notes": ["The constants are the independent ones, in Voigt's notation, with x along a and y in the plane of a and b.", "The first three moduli are a polycrystal's, as Hill's means of Reuss's and Voigt's bounds, and they give the sound speeds and the Debye temperature. The hydrostatic bulk modulus is a single crystal's, in the limit of zero pressure. The minimum conductivity is Cahill's estimate of what vibrations alone would carry in the same solid fully disordered, at high temperature, and isn't the crystal's.", "An elastically stable crystal can still have unstable vibrations.", "The remaining notes are on the crystal's structure and ground state.", "The gap in r²SCAN is typically 20 to 30% too narrow, by our tests."], "values": {"bulk_modulus_GPa": 116, "shear_modulus_GPa": 82.0, "young_modulus_GPa": 199, "poisson_ratio": 0.21, "elastically_stable": true, "elastic_constants_GPa": {"C11": 242, "C12": 48.7, "C13": 50.7, "C22": 258, "C23": 71.2, "C33": 205, "C44": 92.5, "C55": 81.5, "C66": 66.6, "C14": -0.3, "C15": 3.7, "C16": -4.1, "C24": 8.9, "C25": 0.0, "C26": -4.0, "C34": 0.7, "C35": -2.6, "C36": 7.3, "C45": 4.9, "C46": 10.3, "C56": 8.3}, "density_g_per_cm3": 3.02, "hydrostatic_bulk_modulus_GPa": 115, "bulk_modulus_bounds_GPa": [115, 116], "shear_modulus_bounds_GPa": [80.3, 83.8], "universal_anisotropy_index": 0.22, "bulk_over_shear_modulus": 1.41, "young_moduli_along_x_y_z_GPa": [225, 228, 178], "linear_compressibilities_along_x_y_z_per_TPa": [2.95, 2.42, 3.3], "longitudinal_sound_speed_km_per_s": 8.64, "transverse_sound_speed_km_per_s": 5.22, "mean_sound_speed_km_per_s": 5.77, "debye_temperature_K": 828, "minimum_lattice_thermal_conductivity_W_per_m_K": 2.5}, "measured": ["Measured: density 3 g/cm³ (montebrasite, calculated from X-ray cell).", "Measured: density 2.99 g/cm³ (montebrasite)."], "structure": {"cell": {"a": 5.032, "b": 5.192, "c": 7.037, "alpha": 106.55, "beta": 109.33, "gamma": 97.93}, "sites": [["Li", "2i", 0.2508, 0.6088, 0.1837], ["Al", "1a", 0, 0, 0], ["Al", "1b", 0, 0, 0.5], ["H", "2i", 0.3407, 0.0703, 0.347], ["P", "2i", 0.3255, 0.6411, 0.7674], ["O", "2i", 0.1211, 0.673, 0.8905], ["O", "2i", 0.139, 0.9594, 0.2746], ["O", "2i", 0.2611, 0.7902, 0.6047], ["O", "2i", 0.3034, 0.3319, 0.6611], ["O", "2i", 0.3562, 0.2392, 0.0724]], "relaxed_in": "r²SCAN", "starting_structure": "a measured one from the Crystallography Open Database"}, "ground_state": {"method": "r²SCAN", "program": "dft", "energy_above_hull_meV_per_atom": 0, "magnetic_order": "none"}, "run_times": {"this_property": ["r²SCAN relaxation in a fixed cell for the elastic constants, 11 runs (18 atoms, 120 k-points): from 19 s to 68 s (both of those: 6 steps) on 4 vCPUs, summing to 7.3 min.", "r²SCAN relaxation in a fixed cell for the elastic constants, 2 runs (18 atoms, 120 k-points): 9 s (5 steps) and 10 s (6 steps) on 16 vCPUs (AMD EPYC).", "Together these used 34 vCPU-minutes."]}}